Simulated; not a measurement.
{"formula": "La2Zn2Ge3", "space_group": "Cmcm", "property": "relaxed structure and formation energy", "method": {"name": "r²SCAN", "program": "dft", "known_error": "On alloys and other crystals with few anions or none in our tests, it missed measured formation enthalpies by 0.05 eV per atom and volumes by 1.5% on average. Its competing phases and elements may have used any of our builds. Put on one zero, their energies agreed within 0.13 meV per atom in nine of ten, but about one magnetic run in fifty ended in another state."}, "notes": ["A learned potential took the relaxation's first steps, and DFT finished it. No distortion of lower symmetry was looked for, except any that an order of spins or orbitals brings, so the crystal may be unstable against one.", "The hull is built from a list of measured and predicted phases of these elements, in the same method. Most of those were relaxed by a learned potential and then loosely by DFT, which in a few left the potential's cell as it was.", "The states at the Fermi level are averaged over about 0.1 eV.", "A label such as La1 counts that element's sites, in the structure's order.", "The formation energy is relative to double hcp La, hcp Zn and diamond Ge.", "Our list of phases has no other structure of this formula, so none was compared."], "structure": {"cell": {"a": 4.452, "b": 19.565, "c": 7.006}, "sites": [["La", "4c", 0, 0.046, 0.25], ["La", "4c", 0, 0.8383, 0.25], ["Zn", "8f", 0, 0.3178, 0.5641], ["Ge", "4c", 0, 0.2145, 0.25], ["Ge", "8f", 0, 0.4368, 0.0701]], "relaxed_in": "r²SCAN", "before_relaxation": {"source": "a calculated one from the Alexandria database", "space_group": "Cmcm", "cell": {"a": 4.514, "b": 19.499, "c": 7.023}, "sites": [["La", "4c", 0, 0.0475, 0.25], ["La", "4c", 0, 0.8413, 0.25], ["Zn", "8f", 0, 0.3146, 0.5607], ["Ge", "4c", 0, 0.2154, 0.25], ["Ge", "8f", 0, 0.4376, 0.0679]]}}, "values": {"formation_energy_eV_per_atom": -0.628, "energy_above_hull_meV_per_atom": 85, "cohesive_energy_eV_per_atom": 3.83, "band_gap_eV": 0.0, "states_at_fermi_level_per_eV_per_atom": 0.45, "unenhanced_sommerfeld_coefficient_mJ_per_K2_per_mol_of_atoms": 1.05, "density_g_per_cm3": 6.82, "volume_Å3_per_atom": 21.8, "magnetic_order": "none", "dimensions_of_bonding": 3, "is_polar": false, "nearest_neighbours_Å": {"Zn–Ge": 2.51, "La–Zn": 3.16, "La–Ge": 3.18}, "neighbours": {"La1": "9 Ge (4 at 3.18, 1 at 3.30 and 4 at 3.33 Å), 4 Zn at 3.71 Å and 2 La at 3.94 Å", "La2": "6 Zn (4 at 3.16 and 2 at 3.32 Å) and 8 Ge (4 at 3.20, 2 at 3.29 and 2 at 3.65 Å)", "Zn": "4 Ge (1 at 2.51, 2 at 2.66 and 1 at 2.99 Å), 1 Zn at 2.60 Å and 3 La (2 at 3.16 and 1 at 3.32 Å)", "Ge1": "6 Zn (4 at 2.66 and 2 at 2.99 Å) and 5 La (2 at 3.29, 1 at 3.30 and 2 at 3.65 Å)", "Ge2": "1 Zn at 2.51 Å, 2 Ge at 2.52 and 2.66 Å and 6 La (2 at 3.18, 2 at 3.20 and 2 at 3.33 Å)"}, "lowest_mixture_of_other_formulas": [{"formula": "La3Zn2Ge4", "space_group": "C2/m", "share_of_atoms": 0.45, "formation_energy_eV_per_atom": -0.809, "structure_is_from": "Alexandria"}, {"formula": "La3Zn4Ge4", "space_group": "Immm", "share_of_atoms": 0.393, "formation_energy_eV_per_atom": -0.694, "structure_is_from": "OQMD"}, {"formula": "La2Zn3Ge6", "space_group": "Cmcm", "share_of_atoms": 0.157, "formation_energy_eV_per_atom": -0.484, "structure_is_from": "the Materials Project"}], "energy_above_that_mixture_meV_per_atom": 85}, "notes_on_the_results": {"notes": ["No lower state came from starting with parallel or opposed spins."]}, "run_times": {"relaxation_and_ground_state": ["The learned potential PET-MAD, first guess at the structure, which DFT may not use (14 atoms): 16 s on 4 vCPUs (Intel Xeon).", "r²SCAN single point, 3 runs (14 atoms): from 7 s (135 k-points, light settings) to 15 s (120 k-points, light settings) on 4 vCPUs (AMD EPYC), summing to 32 s.", "r²SCAN single point, 9 runs: from 10 s to 31 s (both of those: 14 atoms, 135 k-points, spin-polarised, light settings) on 16 vCPUs, summing to 3.2 min.", "r²SCAN relaxation (14 atoms, 120 k-points, 10 steps): 43 s on 16 vCPUs (Intel Xeon).", "r²SCAN single point with band energies (14 atoms, 162 k-points, bands at 166 k-points): 23 s on 16 vCPUs (Intel Xeon).", "Together these used 73 vCPU-minutes."]}}